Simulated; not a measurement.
{"formula": "Y3Ag4In2", "space_group": "C2/m", "property": "electric field gradients and quadrupole couplings", "method": {"name": "r²SCAN", "program": "dft", "known_error": "In our tests on 74 crystals, 83 quadrupole couplings of various elements lay typically 10% from the measured ones, and within 25% four times in five, though small ones can be far off."}, "notes": ["The gradients are for atoms at rest. Vzz is the tensor's principal value of largest size. A coupling is the size of eQVzz/h, for the isotope's tabulated quadrupole moment Q (Stone, IAEA, INDC(NDS)-0833, 2021). A site's number counts its element's sites in the structure's order.", "Spin–orbit coupling is left out, which can move the gradients at and beside In. In our tests it moved some heavy elements' by next to nothing, and Bi's in Bi₂Se₃ by over half."], "caution": "Some of these results are doubtful; see the notes after them.", "structure": {"cell": {"a": 10.986, "b": 4.73, "c": 8.976, "beta": 117.11}, "sites": [["Y", "2a", 0, 0, 0], ["Y", "4i", 0.345, 0, 0.3192], ["Ag", "4i", 0.0745, 0, 0.4094], ["Ag", "4i", 0.2806, 0, 0.9457], ["In", "4i", 0.3698, 0, 0.7038]], "relaxed_in": "r²SCAN", "starting_structure": "a calculated one from the Alexandria database"}, "values": {"sites": {"Y1": {"Vzz_1e21_V_per_m2": -2.81, "asymmetry": 0.12}, "Y2": {"Vzz_1e21_V_per_m2": -1.63, "asymmetry": 0.62}, "Ag1": {"Vzz_1e21_V_per_m2": 10.3, "asymmetry": 0.06}, "Ag2": {"Vzz_1e21_V_per_m2": 14.0, "asymmetry": 0.03}, "In": {"Vzz_1e21_V_per_m2": 17.1, "asymmetry": 0.14, "Vzz_axis": "at 87° to its shortest bond (to Ag)", "isotope": "115In", "quadrupole_coupling_size_MHz": 319, "highest_NQR_line_MHz": 53.1}}}, "ground_state": {"method": "r²SCAN", "program": "dft", "energy_above_hull_meV_per_atom": 41, "magnetic_order": "none"}, "notes_on_the_results": {"notes": ["By Löwdin's projections, In's p orbital along the axis of Vzz holds 0.84 electrons, and the two across it 1.02 each on average. These counts move charge from anions to cations, so they compare only between sites with like neighbours, and to about 0.03 electron. In our tests an imbalance of under 0.2 electron followed the gradient poorly.", "At Y1, Y2, Ag1 and Ag2, a coarser mesh of k-points may change the gradient by up to a quarter, or by 0.04 × 10²¹ V/m² where it is small."]}, "run_times": {"this_property": ["r²SCAN single point with electric field gradients, 2 runs (9 atoms): 20 s (980 k-points) and 38 s (1,920 k-points) on 16 vCPUs (AMD EPYC).", "r²SCAN single point (9 atoms, 432 k-points): 16 s on 16 vCPUs (AMD EPYC).", "Together these used 20 vCPU-minutes."]}}